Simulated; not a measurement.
{"property": "capture of carriers at a defect's level", "host": "α-quartz SiO₂", "formula": "SiO2", "space_group": "P3_221", "defect": "an interstitial H", "symbol": "H_i", "level": "(+1/0)", "series": ["Capture at the levels of H_i in α-quartz SiO₂", "Capture at the (+1/0) level of H_i in α-quartz SiO₂, alone and with a neighbouring defect", "Capture at the (+1/0) level of interstitials in α-quartz SiO₂", "Capture at the (+1/0) level of interstitial H, in several hosts"], "method": "Every value is calculated by DFT, and not measured, in our plane-wave PAW DFT code. Each is under its method's name: the screened hybrid HSE06; DD-r²SCAN, which is r²SCAN with a share of 1/ε∞ = 0.417 of unscreened exact exchange; the middle-range hybrid HISS; or plain r²SCAN, whose gap is too narrow. The cell has 144 sites, on r²SCAN's lattice, with one mean-value k-point and smooth cutoffs centred on 510 eV (HSE06 and HISS) and 540 eV (DD-r²SCAN and r²SCAN). Each charge's start came from a search of many sites, shapes and spins in r²SCAN and HSE06, on an earlier build. HSE06 relaxed those starts. To find two states that a downhill path joins, one charge's structure is then given the other charge and relaxed. Each method relaxed both states at those spins, and followed each along the line through the minima, with closed shells kept unpolarised. Lower electronic states were searched for at both minima's structures, and not at the other points. The points take a looser SCF tolerance than the default, which moved a test's energy by under 0.2 meV. Where the carrier leaves its orbital on the defect, the difference of the two curves is extended as a straight line. Levels have Kumagai and Oba's correction (Phys. Rev. B 89, 195205), and count from that method's own band edges. The ions beyond the cell are added, as a second vibration that a point charge displaces, to the relaxation energies, Huang–Rhys factors, light, barriers and cross-sections. Cross-sections follow Alkauskas, Yan and Van de Walle (Phys. Rev. B 90, 075202), on each method's anharmonic curves. All take HSE06's electron–phonon coupling with the bands within 26 meV of the edge, uncorrected for the cell's charge, and a point charge's Sommerfeld factor at HSE06's harmonic mean mass. That analysis is by our own code. There is no spin–orbit coupling, dispersion term, vibrational entropy or narrowing of the gap by vibrations.", "lab_check": {"result": "This kind missed most of the marks that were set before it was compared with measurements. Only its levels passed. The figures are HSE06's, mostly for Si, Ge and GaN, and no gate oxide or silicon nitride was checked.", "levels": "Passed in HSE06 and DD-r²SCAN, and missed in the other two. 55 of 57 were found, and missed by 0.13 eV on average (10% of the gap), and by up to 0.67. DD-r²SCAN's missed by 0.13, HISS's by 0.18 and r²SCAN's by 0.28. Differences within a host missed by 0.14 eV, which is 90% of their mean size, though those over 0.2 eV had the right sign in 93% of pairs. The only three in oxides (Ga₂O₃ and ZnO) were all about 0.4 eV too shallow (34 to 71% of their depth). HSE06's gaps of GaN and AlN are 8% too narrow, and the other hybrids' 5 to 16% too wide. Oxides' gaps may be further off.", "relaxation_energies": "Missed. 20 were too large by 0.17 eV on average (53% of the measured mean), as an offset and not a factor, and the other hybrids' were larger still. In GaN about 0.07 eV of that comes from how the measured ones are defined. Changes within a host were good to 28%, and those over 0.1 eV had the right sign in 96% of pairs. Ten phonon energies were 37% too low, largely as they leave out the ions beyond the cell.", "light": "Missed. All 16 energies were too low, by 0.45 eV on average (17%; DD-r²SCAN's missed by 12% and HISS's by 11%) and by up to 1.3 in ZnO, though changes over 0.2 eV within a host all had the right sign. Ten widths in GaN were within 11% on average, but their order was unreliable.", "cross_sections": "Missed badly. 30 of 44 got a value. The 16 that release under three times their relaxation energy were off by a median factor of 10, and by up to 10⁵. The other 14 were off by a median factor of about 6,000, and by up to 10¹⁰ or more, nearly all too low, as were all 7 at attractive centres.", "barriers": "Missed. The cross-sections' own had a value for only 11, which missed by 0.02 eV on average, or as much as their size. Of the 16 classical barriers on the curves, 8 were under 0.1 eV, and the rest were 0.12 to 2.3 eV. So a high barrier or a small cross-section here doesn't show that the real capture is slow."}, "known_error": "A random sample, of 69 levels of 25 defects, was repeated in HSE06 in a cell about twice as large, at one k-point. In gaps over 2 eV the levels moved by 0.3% of the gap on average, the relaxation energies by 1.5% of their mean and the barriers by 5% of theirs. In narrower gaps those were 1.3%, 7% and 27%, the last mostly in a few cases. Cross-sections typically moved under twofold, but at worst by over 10⁵ (in Ge). By the later, fuller set of those repeats, about one in nine distances between the minima, and one in seven Huang–Rhys factors, moved by 10% or more. Searching 26 crossings in all coordinates changed their barriers by about 20% of their mean, and lowered 5 by over 0.1 eV. In a small cell, VASP's HSE06 repeated 172 sums of the two relaxation energies to 0.3% of their mean in the wider gaps, and to 0.5% in the narrower. In one more it ended in another electronic state, and was 55% higher. A barrier that rests on an extended curve is rough. Searching 61 defects again, with three times the random moves, found a lower state at 7 of their 183 stable charges (4%).", "definitions": "Q is the mass-weighted distance along the straight line from the higher charge's minimum (x = 0) to the lower's (x = 1). A charge's relaxation energy is its energy at the other's structure above its own minimum. Its phonon energy is from the cell's curvature along Q about that minimum, and its Huang–Rhys factor counts the phonons in its relaxation. A barrier on the curves is the least classical energy at which the two states meet, with the carrier at its band's edge. Tunnelling or a crossing off the line can make a real activation energy far lower, and a repulsive centre's field adds to it. Marcus's is (released − λ)²/4λ, for the mean relaxation energy λ, where the two are within twofold. A capture is inverted if it releases more than the final charge's relaxation energy. Light's energies are vertical ones, between the level and that band's edge. They're given where they lie in the gap and both charges keep the carrier on the defect, and don't show that it glows. A width is at half height, for a Gaussian. It takes one vibration along the line for all those in the cell, and so is narrower than they would give wherever soft and stiff ones both take part. A cross-section is for direct capture by many phonons alone, into one final structure, and is the coefficient over √(3kT/m), with the density-of-states mass. It leaves out capture through excited or hydrogen-like states, other vibrations, Auger capture and light, so a real one can be far larger. The carrier is taken to be in its band, though many oxides trap holes by themselves. A host's atom between the sites, with an empty site beside it, has sometimes just swung aside by about 1 Å, with its bonds whole. A small v is a vacancy.", "notes_with_values_in_HSE06_unless_they_name_another_method": ["Some of these results are doubtful; see the notes after them."], "band_gap_eV": {"HSE06": 7.82, "DD-r²SCAN": 10.58, "HISS": 8.97, "r²SCAN": 6.61}, "level_above_valence_band_eV": {"HSE06": 5.58, "DD-r²SCAN": 7.14, "HISS": 6.27, "r²SCAN": 4.54}, "distance_between_the_minima_u½Å": {"HSE06": 4.31, "DD-r²SCAN": 4.27, "HISS": 4.5, "r²SCAN": 4.24}, "longest_move_of_an_atom_Å": {"HSE06": 1.53, "DD-r²SCAN": 1.56, "HISS": 1.55, "r²SCAN": 1.51}, "part_of_each_relaxation_energy_from_ions_beyond_the_cell_eV": 0.33, "states": [{"charge": 1, "net_spin_μB": 0, "structure_in_HSE06": "One H lies between the sites, with 1 O at 0.99 Å.", "relaxation_energy_eV": {"HSE06": 5.32, "DD-r²SCAN": 5.86, "HISS": 5.78, "r²SCAN": 4.87}, "phonon_energy_meV": {"HSE06": 87, "DD-r²SCAN": 91, "HISS": 86, "r²SCAN": 87}, "Huang_Rhys_factor": {"HSE06": 60.0, "DD-r²SCAN": 63.0, "HISS": 66.0, "r²SCAN": 55.0}}, {"charge": 0, "net_spin_μB": 1, "structure_in_HSE06": "One H lies between the sites, with 8 O at 2.31 to 2.71 Å and 2 Si at 2.47 Å.", "relaxation_is_a_rough_one_from_an_extended_curve_in": "HSE06, DD-r²SCAN, HISS and r²SCAN", "relaxation_energy_eV": {"HSE06": 4.15, "DD-r²SCAN": 4.3, "HISS": 4.12, "r²SCAN": 3.94}, "phonon_energy_meV": {"HSE06": 34, "DD-r²SCAN": 35, "HISS": 34, "r²SCAN": 34}, "Huang_Rhys_factor": {"HSE06": 110.0, "DD-r²SCAN": 120.0, "HISS": 120.0, "r²SCAN": 110.0}}], "electron_capture": {"reaction": "H_i(+1) + e⁻ → H_i(0)", "centre": "attractive", "energy_released_eV": {"HSE06": 2.24, "DD-r²SCAN": 3.44, "HISS": 2.71, "r²SCAN": 2.07}, "barrier_rests_on_an_extended_curve_in": "HSE06, DD-r²SCAN, HISS and r²SCAN", "barrier_on_the_curves_eV": {"HSE06": "0.2 to 0.4, by where the extension begins"}, "Marcus's_barrier_eV": {"HSE06": 0.33, "DD-r²SCAN": 0.13, "HISS": 0.25, "r²SCAN": 0.31}, "absorbed_light_that_frees_the_carrier_eV": {"HSE06": 7.56, "DD-r²SCAN": 9.3, "HISS": 8.49}, "doubts_on_the_cross_section": "An attractive centre often captures much faster through its hydrogen-like states.", "direct_multiphonon_cross_section_at_300_K_cm²": {"DD-r²SCAN": 4.6e-15, "HISS": 2.4e-17, "r²SCAN": 1.9e-19}, "its_range_among_the_hybrids_in_decades": 2.3, "in_HSE06": {"coupling_eV_per_u½Å": 0.0095, "coupling_taken_at": "H_i(0)", "Sommerfeld_factor_at_300_K": 25.0}}, "hole_capture": {"reaction": "H_i(0) + h⁺ → H_i(+1)", "centre": "neutral", "energy_released_eV": {"HSE06": 5.58, "DD-r²SCAN": 7.14, "HISS": 6.27, "r²SCAN": 4.54}, "barrier_on_the_curves_eV": {"HSE06": 0.04, "DD-r²SCAN": "not found, as the level stops moving", "r²SCAN": 0.04}, "Marcus's_barrier_eV": {"HSE06": 0.04, "DD-r²SCAN": 0.21, "HISS": 0.09, "r²SCAN": 0.0}, "emitted_light_eV": {"HSE06": 0.27, "DD-r²SCAN": 1.29, "HISS": 0.49}, "no_cross_section": "No usable electron–phonon coupling was obtained."}, "agreement_between_methods": {"the_level_lies": {"in the gap's upper half": "HSE06, DD-r²SCAN, HISS and r²SCAN"}, "the_lower_barrier_on_the_curves_is": {"the hole's": "HISS and r²SCAN"}, "the_electron's_capture_is": {"not inverted": "HSE06, DD-r²SCAN, HISS and r²SCAN"}, "the_hole's_capture_is": {"inverted": "HSE06, DD-r²SCAN and HISS", "not inverted": "r²SCAN"}, "range_of_λ_among_the_hybrids_as_percent_of_its_mean": 7}, "atoms_in_HSE06": {"orbital_that_takes_the_carrier": "By Löwdin's projections at x = 0.5 and one k-point, which can make like atoms differ, it has 64% on H1 (mostly s), 17% on O1 (mostly p) and 6% on O2 (mostly p), and 0% on the half of the atoms that is furthest from the defect.", "bonds_and_near_distances_that_change_most_Å_from_+1_to_0": ["O1–H1 0.992 → 2.318", "Si2–O1 1.757 → 1.612", "Si1–O1 1.746 → 1.605", "Si3–O2 1.640 → 1.605", "O3–Si1 1.578 → 1.611", "Si4–O2 1.645 → 1.612"], "columns": "atom | place at x = 0, in Å from the defect's middle | move to x = 1, in Å | moments at x = 0 and 1, in μB | Bader charges likewise", "nearest_atoms": ["H1 | 0.00 0.00 0.00 | 1.47 0.44 0.00 | 0.00 0.62 | 0.68 0.02", "O1 | -0.01 -0.99 -0.09 | 0.06 -0.39 -0.12 | 0.00 0.04 | -1.54 -1.68", "O2 | -0.01 1.92 0.15 | 0.06 0.33 0.06 | 0.00 0.04 | -1.67 -1.68", "Si1 | -1.47 -1.51 -0.90 | 0.08 -0.08 0.00 | 0.00 0.01 | 3.34 3.35", "Si2 | 1.13 -1.79 0.98 | -0.03 -0.03 -0.06 | 0.00 0.04 | 3.34 3.35", "Si3 | -1.41 2.38 0.87 | 0.02 0.08 0.02 | 0.00 0.01 | 3.35 3.35", "Si4 | 1.04 2.62 -0.91 | 0.07 0.09 0.00 | 0.00 0.04 | 3.35 3.35", "O3 | -1.12 -2.64 -1.94 | -0.19 -0.06 -0.13 | 0.00 0.00 | -1.67 -1.68"]}, "curves_in_HSE06": {"columns": "x | Q in u½Å | the cell's energy in eV above its own minimum, of H_i(+1) | of H_i(0). Brackets mark a point that the curve leaves out, as one charge's electrons are changing their state there or before it, and a dash one that wasn't obtained.", "points": ["-0.48 | -2.08 | 2.133 | (4.131)", "-0.29 | -1.24 | 1.252 | (3.276)", "-0.17 | -0.74 | 0.563 | (2.588)", "-0.09 | -0.37 | 0.151 | (2.167)", "0.00 | 0.00 | 0.000 | (1.986)", "0.10 | 0.43 | 0.199 | (2.047)", "0.20 | 0.86 | 0.720 | (2.004)", "0.30 | 1.29 | 1.422 | 1.631", "0.40 | 1.73 | 2.177 | 1.172", "0.50 | 2.16 | 2.897 | 0.774", "0.60 | 2.59 | 3.532 | 0.470", "0.70 | 3.02 | 4.059 | 0.252", "0.80 | 3.45 | 4.473 | 0.107", "0.90 | 3.88 | 4.778 | 0.026", "1.00 | 4.31 | 4.985 | 0.000", "1.20 | 5.16 | 5.151 | 0.094", "1.39 | 6.01 | 5.102 | 0.374", "1.59 | 6.85 | 5.006 | 0.837", "1.78 | 7.70 | 5.066 | 1.442"]}, "host_crystal": {"primitive_cell_Å": ["4.9192 0.0000 0.0000", "-2.4596 4.2602 0.0000", "0.0000 0.0000 5.4160"], "supercell_matrix": [[-2, 1, 0], [-2, -3, 0], [2, 1, 2]], "nearest_image_Å": 13, "means_over_directions_in_r²SCAN": {"optical_permittivity": 2.4, "static_permittivity": 4.5, "mean_longitudinal_optical_phonon_meV": 124}, "masses_of_one_band_and_valley_in_HSE06": {"electron": {"density_of_states": 0.49, "harmonic_mean": 0.49}, "hole": {"density_of_states": 4.2, "harmonic_mean": 3.0}}}, "notes_on_the_results": {"notes_with_values_in_HSE06_unless_they_name_another_method": ["At the other charge's structure H_i(+1) has a lower electronic state than the one whose values are given: by 0.09 eV in r²SCAN (net spin 0 μB).", "H_i(0) is never the lowest charge (a negative U), by at least 0.45 eV: +1 and -1 are equal at 5.13 eV from the valence band's edge.", "In HSE06 the curves leave out one or more points at or between the minima, from where the energy or slope breaks from their trend, so barriers beyond that are less sure.", "In HSE06, DD-r²SCAN, HISS and r²SCAN an atom moves by over 0.6 Å, so one straight vibration describes the change only roughly.", "In DD-r²SCAN the level stops moving along the line before it reaches the valence band. An excited state, which an extended curve may follow, or other motions could still take it there, so this doesn't show that holes are captured slowly.", "A level that involves a strongly relaxed state can depend on the cell. "]}, "run_times": ["HSE06 relaxation and search for lower electronic states in our DFT code, 3 runs (145 atoms): 17 to 37 s each on one H200.", "HSE06 in our DFT code: both charges' relaxations, the points of both curves, and the searches for lower electronic states (145 atoms): 182 s on one H200.", "HSE06 relaxation of the perfect supercell, and band edges in the primitive cell, in our DFT code (144 atoms): 15 s on one H200.", "HSE06 electron–phonon couplings with the band edges in our DFT code (145 atoms): 68 s on one H200.", "DD-r²SCAN in our DFT code: both charges' relaxations, the points of both curves, and the searches for lower electronic states (145 atoms): 222 s on one H200.", "DD-r²SCAN relaxation of the perfect supercell, and band edges in the primitive cell, in our DFT code (144 atoms): 14 s on one H200.", "HISS in our DFT code: both charges' relaxations, the points of both curves, and the searches for lower electronic states (145 atoms): 232 s on one H100.", "HISS relaxation of the perfect supercell, and band edges in the primitive cell, in our DFT code (144 atoms): 24 s on one H200.", "r²SCAN in our DFT code: both charges' relaxations, the points of both curves, and the searches for lower electronic states (145 atoms): 346 s on 32 vCPUs (AMD EPYC).", "r²SCAN relaxation of the perfect supercell, and band edges in the primitive cell, in our DFT code (144 atoms): 10 s on 32 vCPUs (AMD EPYC)."]}